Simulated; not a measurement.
{"formula": "KAtO3", "space_group": "R3m", "property": "effective masses", "method": {"name": "r²SCAN without spin–orbit coupling or phonons, as the bare bands' conductivity masses, averaged over each edge's carriers at 300 K", "program": "The DFT code and BoltzTraP2 26.3.1", "known_error": "In our tests on two lead chalcogenides, of whose gaps spin–orbit coupling takes much, masses without it were about four times the measured ones or more."}, "notes": ["A carrier's mass is the harmonic mean over directions.", "The distance to the next band is the least at one k-point, among the states within 0.1 eV of the edge.", "Coordinates of k are in the reciprocal axes of the conventional cell.", "The remaining notes are on the crystal's structure and ground state.", "Nearly all the compounds of At from which the hull is built are copies of like elements' compounds, so a missing competing phase is likelier than usual.", "Spin–orbit coupling, left out unless a result names it, is strong in At. In our r²SCAN tests it raised four astatides' formation energies by 0.2 eV per At atom, lowered KAtF₄'s by as much, and narrowed the astatides' gaps by up to 0.9 eV.", "The gap in r²SCAN is typically 20 to 30% too narrow, by our tests.", "With spin–orbit coupling a gap in r²SCAN is usually too narrow, so it needn't be nearer the real one than the gap without."], "caution": "Some of these results are doubtful; see the notes after them.", "values": {"electron_mass_mₑ": 0.36, "electron_masses_by_direction_mₑ": {"in the ab plane": 0.37, "along c": 0.33}, "electron_density_of_states_mass_mₑ": 0.6, "effective_density_of_conduction_states_at_300_K_per_cm3": 1.2e+19, "conduction_bottom_at": "zone-boundary point k = (0, 0, 1.5)", "distance_to_the_next_conduction_band_eV": 0.0, "hole_mass_mₑ": 0.33, "hole_masses_by_direction_mₑ": {"in the ab plane": 0.38, "along c": 0.26}, "hole_density_of_states_mass_mₑ": 0.32, "effective_density_of_valence_states_at_300_K_per_cm3": 4.5e+18, "valence_top_at": "zone-boundary point k = (0, 0, 1.5)", "distance_to_the_next_valence_band_eV": 1.11}, "structure": {"cell": {"a": 6.185, "c": 7.608}, "sites": [["K", "3a", 0, 0, 0], ["At", "3a", 0, 0, 0.4951], ["O", "9b", 0.1563, 0.8437, 0.3591]], "relaxed_in": "r²SCAN", "starting_structure": "a guess, made by putting other elements into another crystal's structure, with its cell estimated from like compounds, by learned potentials and a fit to DFT's volumes"}, "ground_state": {"method": "r²SCAN", "program": "dft", "energy_above_hull_meV_per_atom": 0, "magnetic_order": "none"}, "notes_on_the_results": {"notes": ["Spin–orbit coupling, which is left out, takes much of HSE06's gap, so the real masses may be far from these, and even several times lighter.", "Two bands meet at the conduction bottom, to within 5 meV."]}, "run_times": {"this_property": ["r²SCAN single point with band energies, 6 runs (5 atoms, 108 k-points): from 9 s (bands at 88 k-points) to 31 s (bands at 320 k-points) on 4 vCPUs (Intel Xeon), summing to 1.9 min.", "BoltzTraP2, band interpolation and Boltzmann transport (5 atoms, 3 bands, 496 irreducible k-points): 30 s on 4 vCPUs (AMD EPYC).", "Together these used 9.5 vCPU-minutes."]}}